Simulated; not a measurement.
{"formula": "BaRu2Sb2", "space_group": "I4/mmm", "property": "plasma frequency and Fermi velocity", "method": {"name": "r²SCAN+rVV10", "program": "The DFT code and BoltzTraP2 26.3.1", "known_error": "In our tests on 28 metals, its plasma frequencies missed the measured ones by 13% in the median and were mostly too high, most of all in the magnets Fe and FeSn, at 1.7 and 2.6 times the measured."}, "notes": ["BoltzTraP2 interpolated the bands from 380 irreducible k-points. The sums over the Fermi surface are at 300 K, without spin–orbit coupling. The plasma frequency is Drude's, unscreened. All electrons are taken to have one mean free path λ, which isn't calculated. Correlations that make electrons heavier are left out."], "values": {"plasma_frequency_eV": 3.06, "rms_fermi_velocity_1e5_m_per_s": 5.14, "resistivity_times_mean_free_path_1e-16_ohm_m2": 28.3, "lowest_plasma_frequency_eV": 2.73, "highest_plasma_frequency_eV": 3.63, "resistivity_times_mean_free_path_along_best_axis_1e-16_ohm_m2": 23.7, "resistivity_times_mean_free_path_along_worst_axis_1e-16_ohm_m2": 31.3}, "structure": {"cell": {"a": 4.461, "c": 12.095}, "sites": [["Ba", "2a", 0, 0, 0], ["Ru", "4d", 0, 0.5, 0.25], ["Sb", "4e", 0, 0, 0.3565]], "relaxed_in": "r²SCAN+rVV10", "starting_structure": "a calculated one from the Materials Project"}, "ground_state": {"method": "r²SCAN+rVV10", "program": "dft", "energy_above_hull_meV_per_atom": 58, "magnetic_order": "none"}, "notes_on_the_results": {"notes": ["The plasma frequency is 2.73 eV in the ab plane and 3.63 along c, with a root mean square of 3.06. On their own k-mesh, these sums have 0.33 states per eV and atom at the Fermi level.", "The resistivity times λ is 31.3 × 10⁻¹⁶ Ω m² in the ab plane and 23.7 along c, with a harmonic mean of 28.3."]}, "run_times": {"this_property": ["r²SCAN+rVV10 single point with band energies, 2 runs (5 atoms, 400 k-points): 12 s (bands at 87 k-points) and 28 s (bands at 161 k-points) on 4 vCPUs.", "r²SCAN+rVV10 single point with band energies, 3 runs (5 atoms, 400 k-points): from 4 s (bands at 380 k-points) to 10 s (bands at 320 k-points) on 16 vCPUs (AMD EPYC), summing to 23 s.", "BoltzTraP2, band interpolation and Boltzmann transport, 3 runs (5 atoms, 5 bands): from 4 s (380 irreducible k-points) to 5 s (161 irreducible k-points) on 4 vCPUs (AMD EPYC), summing to 14 s.", "Together these used 9.7 vCPU-minutes."]}}